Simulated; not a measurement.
{"material": "amorphous Si₅₂B₄₈ oxynitride with 6% N", "family": "silicate glasses and oxynitrides", "design": {"base": "Si", "second": "B", "second_percent": 48, "third": null, "third_percent": 0, "fourth": null, "fourth_percent": 0, "nitrogen": 6}, "nominal_atomic_percent": {"B": 17.72, "N": 3.78, "O": 59.3, "Si": 19.2}, "method": "One cell of this glass, which learned potentials quenched from the melt and DFT then relaxed. One cell's values scatter about the glass's. Springs kept the hot anions from pairing. So fast a quench leaves more disorder than a real glass has, and the composition may really crystallise or unmix. VASP then calculated the cells in r²SCAN+rVV10 at one k-point, without spin. A cell counts as relaxed if no force is over 0.15 eV/Å. A learned potential proposes how the ions follow a strain or a field, and directions in which it slides are pinned. That can leave one cell's modulus a fifth too high. The moduli are Voigt's averages, an upper bound. Neighbours are counted within 1.32 times the cation's usual distance to its three nearest anions, and their means are over the cations. The mean bond length averages each kind of bond's median. The formation energy is from the elements' crystals and molecules, whose runs had their own cutoff and k-meshes, with no correction. The electrons' responses are plain r²SCAN's. The spectrum is of independent electrons on a finer mesh, with the empty bands raised by HSE06's shift. Tauc's line is fitted where α is 30,000 to 200,000 per cm, and no gap is given where it ends well below the cells' lowest transitions. The index is at 633 nm, from ε∞ in a finite field, with that spectrum's dispersion.", "check_against_measurements": {"summary": "Against measurements on dense films and bulk glasses of oxides and oxynitrides, this method's mean error, and its root-mean-square error in a change, were: density 1% low and 5% (45 cases); Young's modulus 18% low and 21% (29 cases); index 1% high and 3% (34 cases); dielectric constant κ 3% low and 37% (76 cases); Tauc gap 13% low and 23% (31 cases, and 1 with no value). Over amorphous materials of all sorts, they were 1% high and 2% for 50 bond lengths, and 1% high and 13% for 53 coordination numbers. No formation energy or thermal conductivity was compared.", "properties": {"density": {"bar": "met", "least_change_taken_as_resolved": "12%"}, "Young's modulus": {"bar": "missed, with an error in a change of 21% (23% among films), against a bar of 11% and 64% for predicting no change", "least_change_taken_as_resolved": "26%"}, "refractive index": {"bar": "missed, with an error in a change of 4.1% among films, against a bar of 3.5% and 19% for predicting no change", "least_change_taken_as_resolved": "7%"}, "dielectric constant κ": {"bar": "missed, with an error in a change of 37% (45% among films), against a bar of 15% and 90% for predicting no change", "least_change_taken_as_resolved": "57%"}, "Tauc gap": {"bar": "missed, with an error in a change of 23%, against a bar of 9% and 39% for predicting no change", "least_change_taken_as_resolved": "26%"}, "mean bond length": {"bar": "missed, with an error in a change of 2.7% among films, against a bar of 2% and 22% for predicting no change", "least_change_taken_as_resolved": "4%"}, "mean coordination number": {"bar": "missed, with an error in a change of 13% (15% among films), against a bar of 10% and 69% for predicting no change", "least_change_taken_as_resolved": "17%"}}}, "caution": "Some of these results are doubtful; see the notes after them.", "atoms_in_the_cell": {"B": 18, "N": 4, "O": 59, "Si": 19}, "density_g_per_cm3": 2.143, "youngs_modulus_gpa": 41.066, "mean_coordination": 3.459, "mean_bond_length_angstrom": 1.522, "formation_energy_ev_per_atom": -2.61, "static_dielectric_constant": 3.837, "refractive_index": 1.504, "tauc_gap_ev": 6.644, "bulk_modulus_gpa": 23.717, "shear_modulus_gpa": 16.95, "electronic_dielectric_constant": 2.234, "hse06_gap_between_levels_at_gamma_ev": 6.104, "failures": [], "structure_from_the_learned_potential": {"cubic_cell_side_angstrom": 11.057, "positions_angstrom": {"B": [[5.763, 9.874, 5.267], [8.553, 8.287, 8.21], [5.628, 6.989, 2.107], [9.529, 9.289, 10.508], [3.344, 5.389, 6.326], [1.564, 5.919, 4.429], [7.679, 7.912, 2.976], [0.376, 0.733, 2.393], [9.123, 1.16, 2.715], [4.943, 7.894, 4.216], [7.664, 3.322, 7.804], [7.749, 4.46, 1.934], [9.988, 2.185, 4.78], [3.458, 10.924, 0.863], [3.992, 1.477, 8.249], [9.912, 8.701, 2.04], [2.836, 6.82, 0.104], [0.68, 2.719, 9.565]], "N": [[6.273, 0.007, 5.11], [8.546, 8.726, 9.612], [5.157, 8.67, 5.222], [2.121, 6.379, 9.965]], "O": [[10.875, 1.763, 9.082], [9.191, 2.175, 3.654], [6.291, 4.872, 4.657], [5.718, 9.118, 9.906], [3.21, 1.2, 1.069], [3.664, 10.443, 10.668], [0.912, 7.078, 4.739], [7.813, 4.993, 0.668], [6.616, 6.664, 10.063], [10.926, 9.465, 5.149], [10.817, 5.513, 6.932], [0.597, 1.711, 1.473], [3.454, 10.093, 1.945], [4.884, 2.151, 8.967], [6.968, 3.378, 2.183], [6.243, 1.805, 0.162], [1.378, 0.239, 3.141], [1.752, 2.373, 10.341], [5.138, 2.498, 4.914], [7.446, 7.209, 4.135], [4.739, 7.137, 3.18], [10.334, 10.759, 7.469], [0.403, 5.16, 0.662], [6.718, 7.832, 1.98], [2.285, 9.111, 4.033], [7.4, 2.815, 9.046], [10.313, 3.371, 5.383], [9.58, 7.874, 7.432], [4.392, 4.53, 6.394], [5.448, 5.948, 1.28], [1.2, 5.254, 3.279], [2.758, 1.952, 7.815], [7.233, 8.018, 7.881], [5.626, 4.236, 10.374], [1.089, 7.659, 7.761], [3.726, 0.377, 4.244], [8.673, 5.437, 5.583], [10.163, 0.282, 2.583], [8.809, 8.626, 2.857], [1.631, 11.039, 6.259], [0.092, 8.561, 2.623], [10.289, 10.377, 10.124], [1.487, 10.822, 8.835], [3.185, 6.194, 7.41], [3.386, 8.502, 8.72], [8.35, 5.118, 2.96], [8.934, 3.761, 7.593], [6.708, 3.389, 6.832], [3.768, 7.828, 0.09], [5.615, 1.201, 2.684], [0.473, 4.044, 9.325], [10.562, 6.386, 9.406], [2.382, 3.645, 1.553], [8.087, 1.03, 1.862], [4.018, 0.107, 7.909], [2.625, 6.272, 1.334], [2.545, 5.381, 5.207], [10.47, 1.022, 5.258], [9.756, 8.773, 0.693]], "Si": [[10.75, 6.854, 7.849], [6.918, 8.143, 9.501], [6.035, 2.731, 9.909], [2.011, 2.242, 0.855], [10.96, 0.138, 8.916], [0.749, 8.564, 4.124], [0.626, 5.455, 10.129], [4.118, 9.005, 10.081], [2.477, 7.185, 8.45], [6.7, 1.857, 1.712], [2.765, 10.507, 3.368], [7.685, 5.622, 4.358], [5.636, 3.803, 5.693], [9.698, 4.488, 6.37], [5.234, 1.019, 4.266], [1.631, 5.068, 1.748], [2.401, 0.333, 7.623], [6.391, 5.46, 0.028], [0.025, 10.811, 6.02]]}}, "structure_relaxed_by_dft": {"cubic_cell_side_angstrom": 11.021, "positions_angstrom": {"B": [[5.727, 9.755, 5.311], [8.54, 8.248, 8.143], [5.561, 7.027, 2.126], [9.492, 9.26, 10.465], [3.321, 5.333, 6.313], [1.526, 5.884, 4.423], [7.608, 7.942, 2.982], [0.406, 0.721, 2.374], [9.112, 1.13, 2.65], [4.859, 7.869, 4.272], [7.651, 3.334, 7.808], [7.712, 4.432, 1.954], [9.954, 2.187, 4.728], [3.479, 10.903, 0.866], [3.967, 1.508, 8.198], [9.845, 8.695, 2.043], [2.843, 6.816, 0.108], [0.704, 2.717, 9.516]], "N": [[6.285, 10.917, 5.11], [8.536, 8.689, 9.546], [5.055, 8.58, 5.331], [2.136, 6.373, 9.929]], "O": [[10.858, 1.757, 9.046], [9.181, 2.154, 3.583], [6.249, 4.864, 4.677], [5.737, 9.113, 9.859], [3.238, 1.216, 1.068], [3.675, 10.422, 10.631], [0.863, 7.04, 4.727], [7.772, 4.974, 0.686], [6.587, 6.645, 10.038], [10.863, 9.433, 5.107], [10.817, 5.494, 6.885], [0.627, 1.712, 1.467], [3.465, 10.065, 1.947], [4.841, 2.178, 8.935], [6.956, 3.33, 2.192], [6.181, 1.786, 0.162], [1.397, 0.242, 3.144], [1.773, 2.367, 10.297], [5.2, 2.423, 4.922], [7.364, 7.202, 4.12], [4.667, 7.161, 3.199], [10.296, 10.719, 7.439], [0.403, 5.149, 0.644], [6.624, 7.911, 2.005], [2.27, 9.051, 4.015], [7.37, 2.851, 9.057], [10.248, 3.381, 5.327], [9.57, 7.853, 7.36], [4.334, 4.43, 6.37], [5.434, 5.958, 1.322], [1.167, 5.226, 3.265], [2.717, 1.965, 7.758], [7.211, 7.962, 7.827], [5.567, 4.236, 10.38], [1.117, 7.652, 7.716], [3.742, 0.331, 4.27], [8.634, 5.455, 5.593], [10.156, 0.251, 2.531], [8.759, 8.629, 2.884], [1.618, 10.993, 6.203], [0.076, 8.53, 2.595], [10.276, 10.337, 10.092], [1.497, 10.777, 8.781], [3.211, 6.166, 7.383], [3.411, 8.485, 8.683], [8.299, 5.1, 2.984], [8.926, 3.756, 7.581], [6.698, 3.386, 6.834], [3.796, 7.809, 0.089], [5.629, 1.129, 2.694], [0.509, 4.043, 9.266], [10.539, 6.379, 9.35], [2.402, 3.66, 1.538], [8.077, 0.998, 1.794], [4.017, 0.135, 7.832], [2.602, 6.293, 1.346], [2.512, 5.353, 5.201], [10.433, 1.033, 5.233], [9.65, 8.775, 0.703]], "Si": [[10.742, 6.843, 7.79], [6.916, 8.11, 9.452], [5.988, 2.74, 9.893], [2.038, 2.252, 0.846], [10.934, 0.133, 8.879], [0.726, 8.52, 4.098], [0.641, 5.449, 10.078], [4.139, 8.989, 10.044], [2.502, 7.168, 8.412], [6.676, 1.816, 1.703], [2.771, 10.456, 3.376], [7.637, 5.627, 4.372], [5.62, 3.758, 5.692], [9.672, 4.487, 6.347], [5.271, 0.936, 4.283], [1.623, 5.069, 1.74], [2.395, 0.336, 7.559], [6.353, 5.458, 0.056], [0.004, 10.775, 5.981]]}}, "notes_on_the_results": {"known_limit": "Over the 6 cells of amorphous Si₅₂B₄₈ oxynitride with 6% N, 7 of the 107 B atoms have only two neighbours. The learned potential's fast quench often leaves such atoms, so boron's coordination here, and the properties that depend on it, needn't be a real glass's."}, "run_times": ["melt and quench on the learned potential PET-MAD-S 1.6 (with VASP's single points, to correct its pressure), 6 runs (98 to 103 atoms): 4,568 to 5,568 s each on 4 vCPUs (AMD EPYC).", "r²SCAN+rVV10 relaxation in VASP, 6 runs (98 to 103 atoms): 190 to 791 s each on 16 vCPUs (AMD EPYC, Intel Xeon).", "r²SCAN response to a field in VASP, 4 runs (100 to 103 atoms): 730 to 1,499 s each on 16 vCPUs (AMD EPYC, Intel Xeon).", "r²SCAN+rVV10 force constants in VASP, 4 runs (100 to 103 atoms): 263 to 546 s each on 16 vCPUs (AMD EPYC, Intel Xeon).", "r²SCAN+rVV10 elastic constants in VASP, 6 runs (98 to 103 atoms): 450 to 1,383 s each on 16 vCPUs (AMD EPYC, Intel Xeon).", "HSE06 levels in VASP, 4 runs (100 to 103 atoms): 90 to 165 s each on 16 vCPUs (Intel Xeon).", "r²SCAN optical spectrum in VASP, 4 runs (100 to 103 atoms): 399 to 510 s each on 16 vCPUs (AMD EPYC, Intel Xeon).", "r²SCAN response to a field in VASP (again, by damped steps, as the Born charges had missed their sum rule), 3 runs (100 to 103 atoms): 1,089 to 1,870 s each on 16 vCPUs (AMD EPYC, Intel Xeon)."]}